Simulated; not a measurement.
{"formula": "RbBr", "space_group": "Fm-3m", "property": "an insulator's gap by self-consistent GW, the same whatever the starting functional", "method": {"name": "QSGW, starting from the crystal as relaxed in r²SCAN+rVV10", "program": "VASP 6.6.1; our DFT code", "as_run": ["QSGW, by VASP on top of our DFT code's G₀W₀, on the structure that r²SCAN+rVV10 relaxed in our DFT code, without spin–orbit coupling or phonons. Starting from HSE06, the levels and orbitals are iterated in both G and the screening."], "by_quantity": ["band gap, least direct gap: QSGW"], "in_general": "Quasiparticle self-consistent GW iterates the levels and orbitals until they reproduce themselves, so it doesn't depend on the starting functional. Its screening lacks the attraction between electrons and holes and is too weak, so its gaps were 0.55 eV wider than measured ones on average over 154 crystals (Großmann and colleagues, 2025). Spin–orbit coupling and phonons, which both narrow gaps, are left out. Our DFT code calculates the first step and VASP the further cycles. Our own scripts extrapolate the first step in plane waves and k-points, add the cycles' change, corrected for their coarse mesh, and interpolate onto denser bands."}, "notes": ["QSGW, by VASP on top of our DFT code's G₀W₀, on the structure that r²SCAN+rVV10 relaxed in our DFT code, without spin–orbit coupling or phonons. Starting from HSE06, the levels and orbitals are iterated in both G and the screening."], "structure": {"cell": {"a": 6.847}, "sites": [["Rb", "4a", 0, 0, 0], ["Br", "4b", 0.5, 0.5, 0.5]], "relaxed_in": "r²SCAN+rVV10", "starting_structure": "a measured one from the Crystallography Open Database"}, "values": {"band_gap_by_QSGW_in_eV": 8.55, "least_direct_gap_by_QSGW_in_eV": 8.55}, "notes_on_the_results": {"notes": ["Band gap by QSGW: 8.55 eV, direct, at Γ.", "Between the two edge states HSE06 gives a gap of 5.53 eV, one step of GW from it gives 7.64 and QSGW gives 8.55."], "on_the_method": {"caveats": ["The numerical error is about ±0.11 eV, its largest part from the cycles' k-mesh."], "uncertainty_of_the_calculation": {"band gap": "0.11 eV"}}}, "run_times": {"this_calculation": ["Our DFT code, G₀W₀@HSE06 quasiparticle energies with their ground state, 2 runs (2 atoms, 190 bands, 100 eV screening cutoff): 20 s (3×3×3 k-mesh) and 30 s (4×4×4 k-mesh) on 4 vCPUs (Intel Xeon).", "Our DFT code, G₀W₀@r²SCAN quasiparticle energies with their ground state, 4 runs (2 atoms, 2×2×2 k-mesh): from 3 s (190 bands, 100 eV screening cutoff) to 7.5 min (1,471 bands, 400 eV screening cutoff) on 4 vCPUs (Intel Xeon), summing to 8.2 min.", "Our DFT code, r²SCAN+rVV10 single point with band energies (2 atoms, 5×5×5 k-mesh, bands at 7 k-points): 2 s on 4 vCPUs (Intel Xeon)."]}}